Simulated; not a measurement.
{"formula": "MgRh2PtB", "space_group": "P4/mmm", "property": "optical response and colour of a metal", "method": {"name": "r²SCAN", "program": "dft", "known_error": "In our tests on 21 metals, its reflectance near 633 nm missed the measured one by 4 percentage points in the median, but by 19 to 28 in copper, TiN and AuAl₂, and in an earlier test by 38 in VN."}, "notes": ["The spectrum is that of independent particles, without local fields or spin–orbit coupling. The free electrons' damping isn't calculated, but taken as 0.1 eV. The transitions between bands are smeared by 0.1 eV, and their lifetimes, which would smooth peaks and dips, are left out.", "A reflectance is a flat surface's at normal incidence, and the colour is that of its mirror reflection in daylight. They and ε are means over polarisations. The film is free-standing and has that mean ε, and the sunlight is AM1.5G. The sphere is far smaller than the wavelength, and a value for a range is a mean over photon energy.", "These are the figures of the magnetic order that is given, and can change much with that order. The plasma energy and colour can be far off if the moments are false.", "The lowest plasmon is taken as the first energy at which ε₁ rises through zero with an ε₂ under 2, or under 5 if that zero is sharp. The strongest peak of energy loss can lie far higher. Over 8 eV ε₁ often grazes zero, so the plasmon can be many eV wide, and another zero could have counted. Its energy hasn't been tested against measurement."], "caution": "The crystal's structure or ground state is in some doubt; see the notes after the results.", "structure": {"cell": {"a": 4.094, "c": 4.108}, "sites": [["Mg", "1a", 0, 0, 0], ["Rh", "2e", 0, 0.5, 0.5], ["Pt", "1c", 0.5, 0.5, 0], ["B", "1d", 0.5, 0.5, 0.5]], "relaxed_in": "r²SCAN", "starting_structure": "a calculated one from the Alexandria database"}, "values": {"unscreened_plasma_energy_of_free_electrons_eV": 3.98, "least_unscreened_plasma_energy_over_polarisations_eV": 3.56, "polarisation_of_plasmon_and_onset": "across c", "lowest_plasmon_eV": 15.86, "interband_onset_eV": null, "reflectance_percent": {"450 nm": 62, "550 nm": 60, "633 nm": 60, "650 nm": 61}, "permittivity_at_633_nm": {"ε1": -0.72, "ε2": 30}, "interband_ε2": {"0.5 eV": 20, "0.75 eV": 18, "1 eV": 18, "1.25 eV": 23, "1.5 eV": 34, "2 eV": 29, "3 eV": 11, "5 eV": 4.9}, "plasmonic_quality_−ε1/ε2_at_633_nm": 0.02, "colour_CIELAB": {"L*": 82, "a*": -1, "b*": 0, "C*": 1}, "sunlight_absorbed_by_an_opaque_piece_percent": 42, "daylight_through_a_10_nm_film_percent": 16, "width_of_hyperbolic_range_eV": 0.0, "absorption_of_a_small_sphere_in_water_um2_per_um3": {"400 to 700 nm": 14, "700 to 1350 nm": 3.5}, "mean_interband_ε2_from_800_to_2500_nm": 22}, "ground_state": {"method": "r²SCAN", "program": "dft", "energy_above_hull_meV_per_atom": 55, "magnetic_order": "ferromagnetic", "kind_of_order_is_decided_in_this_method": false}, "notes_on_the_results": {"notes": ["The free electrons' plasma energy is 3.98 eV (4.2 across c and 3.6 along c). The plasmon is given for light polarised across c, where the crystal conducts best. That polarisation's ε₁ first rises through zero at 0.86 eV, but with an ε₂ of 19 that is too damped to count as a plasmon. The lowest zero that is sharp, or has little loss, is the plasmon at 15.86 eV.", "Up to 8 eV, the mean ε₂ of the transitions between bands has a local peak of 37 at 1.6 eV. For light polarised across c, the ε₂ of the transitions between bands is already over 1 at 0.3 eV, the lowest energy that is looked at, so no onset is given. A clear window, in which it stays under 1 just above the plasmon, is looked for only where the plasmon lies under 5 eV.", "At 633 nm, by axis, ε is 0.77 + 28i across c and −3.7 + 35i along c. Depending on the polarisation, it reflects 59% across c and 64% along c, a contrast of 5 points.", "Between 0.5 and 5 eV, a small sphere of it in water absorbs with its most prominent peak at 4.84 eV, where its cross-section for each volume is 78 μm² per μm³ and ε is −0.84 + 5.2i. The sphere's plasmon needs ε₁ near −3.5 and a small ε₂.", "From 5.34 eV to 5.81 eV, ε₁ is negative for one polarisation and positive for another, and that is the widest of several such stretches. But to count as hyperbolic it has to be larger in size than ε₂ in both, and no such range is 0.05 eV wide. Within that stretch it comes nearest at 5.60 eV, where ε is −0.99 + 5.0i across c and 1.2 + 3.8i along c.", "The remaining notes are on the crystal's structure and ground state.", "The magnetic order is undecided, since the lowest states are too close to rank with confidence. DFT often gives a metal weak moments that the real one lacks, so this one's may not be real."]}, "run_times": {"this_property": ["r²SCAN single point with independent-particle optics (5 atoms, 1,296 k-points, 648-point k-mesh for the optics, 71 bands, k·p interpolation between the k-points, spin-polarised): 74 s on 4 vCPUs (AMD EPYC)."]}}